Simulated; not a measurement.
{"title": "SiH₄(g) → SiH₃* + H*, at the two atoms of one dimer (bare Si and bare Si) on Si₀.₂₅Ge₀.₇₅(001)-2×1", "sort": "dissociative adsorption", "process": "epitaxy on Si₀.₂₅Ge₀.₇₅ from the vapour, or its doping, pretreatment or contamination", "equation": "SiH₄(g) → SiH₃* + H*", "surface": "Si₀.₂₅Ge₀.₇₅(001)-2×1: rows of dimers, eight to a cell. It is clean. The site is the two atoms of one dimer (Si and Si), which are bare. In the equation, * marks a group on the surface.", "molecules": ["silane"], "series": [{"series": "dissociative adsorption, as the crystal changes (reaction: SiH₄(g) → SiH₃* + H*; face: (001)-2×1; cover of the other sites: none; site: the two atoms of one dimer)", "what_changes": "the crystal", "here": "Si₀.₂₅Ge₀.₇₅, at the two atoms of one dimer (bare Si and bare Si)"}, {"series": "dissociative adsorption, as the reaction changes (crystal: Si₀.₂₅Ge₀.₇₅; face: (001)-2×1; cover of the other sites: none; at the two atoms of one dimer (bare Si and bare Si))", "what_changes": "the reaction", "here": "SiH₄(g) → SiH₃* + H*"}, {"series": "dissociative adsorption, as the strain changes (reaction: SiH₄(g) → SiH₃* + H*; crystal: Si₀.₂₅Ge₀.₇₅; face: (001)-2×1; cover of the other sites: none; at the two atoms of one dimer (bare Si and bare Si))", "what_changes": "the strain", "here": "none"}], "method": {"slab": "The slab has 7 atomic layers, and was built at the weighted mean of the r²SCAN+rVV10 lattice constants of Si and Ge. Its atoms are in one fixed random arrangement, apart from the site's, and other arrangements would give other values. Its lowest two layers are held, as is the underside's ending of H. The top's reconstruction and cover were chosen, and weren't tested against others. For this record DFT relaxed all but the 64 held atoms of the slab's 144 (Ge₈₃Si₂₉H₃₂), in a periodic cell of 15.84 by 15.84 Å at 90° (2.51 nm²) that is 25 Å high.", "dft": "Plane-wave PAW DFT in our DFT code, with a cutoff of 510 eV (around which the plane waves fade out), the single k-point (0.25, 0.25), Gaussian smearing of 0.02 eV and a dipole correction. Each gas is one molecule in a box, at the same cutoff. Structures were converged on r²SCAN+rVV10's own forces, to 0.03 eV/Å unless a doubt says otherwise, by our optimiser, in which a learned potential only chooses the next point. Each energy is then a single point with a search for lower electronic states, magnetic ones included. The values in HSE06-D3(BJ), rev-vdW-DF2 and RPBE are such single points on r²SCAN+rVV10's structures, and not those methods' own minima or saddles. RPBE has no dispersion term, so can put a state that dispersion binds, as it does a large adsorbed molecule, far too high.", "search": "Paths were searched with the potential PET-MAD (PET-MAD-S 1.6, learned from r²SCAN without spin), with D3(BJ) added. From 2 choices of reacting atoms it relaxed 194 poses with the bonds half made, tried to climb from 8 of them to saddles, and drove the bonds from 20 other starts, and found 12 paths, repeats included. Some of those tries were on this slab with its other bare atoms of group IV capped by H, since the potential can let them catch the fragments. A saddle from there was only a first guess on the bare slab. One of the lowest paths was then tried in DFT. Each saddle has a negative curvature in DFT, and was followed down on both sides. A lower path, or another reaction altogether, may exist. Any barrier between the gas and the path's start wasn't searched for in DFT.", "zero_point_terms": "They are harmonic, from the vibrations of 11 atoms at and around the reacting bonds, with all the others held. Each is for r²SCAN+rVV10's own states, and needn't suit a method whose value is between others.", "warnings": "The optimiser's points go through the program's interface for dynamics, which can warn of a trajectory's energy whenever the search jumps to an unrelated structure. A real change of electronic state at a given structure shows against its single point, and is then listed as a doubt."}, "known_errors": ["This sort of step missed our check against measurements. Against 3 measured activation energies of hydrides' and HCl's sticking on Si(001) and Ge(001), with zero-point terms added and the lowest of our mechanisms for each, r²SCAN+rVV10 was off by 0.33 eV on average (98% of their mean size), and too low in each. On the same structures the error was 0.26 eV (77%) in HSE06-D3(BJ), 0.21 eV (62%) in rev-vdW-DF2, 0.19 eV (57%) in RPBE. An apparent activation energy of sticking is only a rough measure of the saddle's energy from the gas.", "In 94 random steps of this kind, a second search with two to four times the tries found a path more than 0.1 eV lower, or one with no barrier, in 6, where barriers averaged 1.0 eV. Six slower ones hadn't ended, and neither search can find a mechanism that wasn't among its routes.", "On our structures, mostly of non-metals, VASP's single points repeated 133 of r²SCAN+rVV10's barriers to 0.008 eV on average (1% of their mean size), and 159 reaction energies to 0.012 eV (1%). A finer k-mesh moved such values by under 0.01 eV on average (under 1%), and by 0.17 eV at most.", "Energies are electronic ones, extrapolated to no smearing, with no zero-point, thermal or entropy terms and no spin–orbit coupling. They hold for this slab and coverage, and the slab's size wasn't varied for this case."], "reacting_bonds": {"site_and_mechanism": "SiH₃ goes to a surface Si atom and H to the other", "bonds_to_form": ["Si145–Si12", "H146–Si11"], "bonds_to_break": ["Si145–H146"]}, "outcome": "One saddle was found on the path.", "values": [{"quantity": "barrier", "definition": "The energy of the saddle less that of the path's start.", "eV": {"r²SCAN+rVV10": 0.22, "HSE06-D3(BJ)": 0.25, "rev-vdW-DF2": 0.31, "RPBE": 0.31}, "agreement": "The slab's 3 methods with dispersion span 0.09 eV, or 41% of r²SCAN+rVV10's value.", "zero_point_term_to_add_eV": {"r²SCAN+rVV10": -0.02}}, {"quantity": "saddle's energy from the gas", "definition": "The energy of the saddle less that of the reactants apart. It's negative where the saddle lies below the gas's level.", "eV": {"r²SCAN+rVV10": -0.12, "HSE06-D3(BJ)": -0.17, "rev-vdW-DF2": 0.04, "RPBE": 0.38}, "agreement": "The slab's 3 methods with dispersion disagree on the sign, and span 0.21 eV, or 175% of r²SCAN+rVV10's value. RPBE, without dispersion, has the opposite sign to r²SCAN+rVV10.", "zero_point_term_to_add_eV": {"r²SCAN+rVV10": 0.02}}, {"quantity": "reverse barrier", "definition": "The energy of the saddle less that of the path's end.", "eV": {"r²SCAN+rVV10": 2.1, "HSE06-D3(BJ)": 2.08, "rev-vdW-DF2": 1.96, "RPBE": 1.97}, "agreement": "The slab's 3 methods with dispersion span 0.14 eV, or 7% of r²SCAN+rVV10's value.", "zero_point_term_to_add_eV": {"r²SCAN+rVV10": -0.04}}, {"quantity": "largest rise", "definition": "Each method's own largest rise from one state to a later one, between the reactants and the products, among the states that it calculated. In r²SCAN+rVV10 it's from the path's start to the saddle.", "eV": {"r²SCAN+rVV10": 0.22, "HSE06-D3(BJ)": 0.25, "rev-vdW-DF2": 0.31, "RPBE": 0.38}, "agreement": "The slab's 3 methods with dispersion span 0.09 eV, or 41% of r²SCAN+rVV10's value.", "zero_point_term_to_add_eV": {"r²SCAN+rVV10": -0.02}}, {"quantity": "adsorption energy", "definition": "The energy of the path's start less that of the reactants apart. It's negative where the gas binds, before it reacts. Only places near the reacting sites were searched.", "eV": {"r²SCAN+rVV10": -0.34, "HSE06-D3(BJ)": -0.41, "rev-vdW-DF2": -0.27, "RPBE": 0.07}, "agreement": "The slab's 3 methods with dispersion agree on the sign, and span 0.14 eV, or 41% of r²SCAN+rVV10's value. RPBE, without dispersion, has the opposite sign to r²SCAN+rVV10.", "zero_point_term_to_add_eV": {"r²SCAN+rVV10": 0.03}}, {"quantity": "reaction energy", "definition": "The energy of the path's end less that of the reactants apart. It's negative where the step releases energy. The product is the minimum in which this path ends, and may not be the lowest.", "eV": {"r²SCAN+rVV10": -2.21, "HSE06-D3(BJ)": -2.25, "rev-vdW-DF2": -1.91, "RPBE": -1.6}, "agreement": "The slab's 3 methods with dispersion agree on the sign, and span 0.34 eV, or 15% of r²SCAN+rVV10's value. RPBE, without dispersion, has the same sign as r²SCAN+rVV10.", "zero_point_term_to_add_eV": {"r²SCAN+rVV10": 0.05}}], "rate_constants": {"about": "log₁₀ of rates in s⁻¹ over one saddle at one site, by harmonic transition-state theory. Each takes its method's energies, and r²SCAN+rVV10's quantum vibrations of the atoms that the zero-point terms cover, with those under 50 cm⁻¹ raised to that. The spread is that of the methods with dispersion. It isn't the whole error, since tunnelling, other paths, anharmonic motion and the other atoms' entropy are left out. None is given where a barrier is too low for the theory, or from a molecule that the method binds by under 3kT. They haven't been checked against measurements, and aren't rates of growth or etching.", "tables": [{"of": "From the gas over the saddle. It's for a free site and an ideal gas at 1 Torr, and holds while adsorbed molecules mostly desorb again. None is given where they would mostly fill the site.", "rates": [{"celsius": 300, "log10_per_second": {"r²SCAN+rVV10": 3.3, "HSE06-D3(BJ)": 3.7, "rev-vdW-DF2": 1.9, "RPBE": -1.0}, "spread_in_decades": 1.8}, {"celsius": 400, "log10_per_second": {"r²SCAN+rVV10": 3.2, "HSE06-D3(BJ)": 3.6, "rev-vdW-DF2": 2.1, "RPBE": -0.4}, "spread_in_decades": 1.5}, {"celsius": 500, "log10_per_second": {"r²SCAN+rVV10": 3.2, "HSE06-D3(BJ)": 3.5, "rev-vdW-DF2": 2.2, "RPBE": 0.0}, "spread_in_decades": 1.3}]}, {"of": "From the path's start over the saddle. The molecule can desorb instead, so this doesn't rank gases by how readily they react.", "rates": [{"celsius": 300, "log10_per_second": {"r²SCAN+rVV10": 10.1, "HSE06-D3(BJ)": 9.8, "rev-vdW-DF2": 9.3, "RPBE": null}, "spread_in_decades": 0.8}, {"celsius": 400, "log10_per_second": {"r²SCAN+rVV10": 10.3, "HSE06-D3(BJ)": 10.1, "rev-vdW-DF2": 9.7, "RPBE": null}, "spread_in_decades": 0.6}, {"celsius": 500, "log10_per_second": {"r²SCAN+rVV10": 10.5, "HSE06-D3(BJ)": 10.3, "rev-vdW-DF2": 9.9, "RPBE": null}, "spread_in_decades": 0.6}]}, {"of": "Backwards from the path's end over the saddle.", "rates": [{"celsius": 300, "log10_per_second": {"r²SCAN+rVV10": -5.6, "HSE06-D3(BJ)": -5.5, "rev-vdW-DF2": -4.4, "RPBE": -4.6}, "spread_in_decades": 1.2}, {"celsius": 400, "log10_per_second": {"r²SCAN+rVV10": -2.9, "HSE06-D3(BJ)": -2.8, "rev-vdW-DF2": -1.9, "RPBE": -2.0}, "spread_in_decades": 1.0}, {"celsius": 500, "log10_per_second": {"r²SCAN+rVV10": -0.9, "HSE06-D3(BJ)": -0.8, "rev-vdW-DF2": 0.0, "RPBE": -0.1}, "spread_in_decades": 0.9}]}]}, "notes": ["HSE06-D3(BJ)'s values are less sure, since the program warned of the surface before the step, the path's start and the saddle (dispersion reference change)."], "states": {"about": "All of these are r²SCAN+rVV10's, unless a key names another method. An atom's number is its place in the cell, and a bonded neighbour is any atom within about 1.3 times the sum of the covalent radii, which at a saddle can be a mere contact. Energies count from the surface before the step, with any arriving gas far away. An imaginary wavenumber is from DFT's curvature along a direction that the optimiser's model gave, so its size is a lower limit. Stiff vibrations are the harmonic ones above 1300 cm⁻¹, of the atoms around the reacting bonds alone. Bader's charges are left out where their basins were doubtful, and on a slab with covalent bonds between like atoms, where their signs can mislead. Löwdin's are on another scale, and are too positive by the electrons that their orbitals miss, as their mean shows. A slab's gap and edges are those of the whole thin slab at its k-points, surface states and underside included, so they aren't the material's own. Those points omit Γ, so they can overstate even the slab's gap, and serve only to compare states. Where a molecule has no bound empty level, its LUMO is a state of its box. The dipole is the whole cell's, and is positive where its positive end is on top.", "in_order": [{"state": "the surface before the step", "is": "a minimum", "bonded_neighbours_Å": {"Si11": "Si12 2.33, Ge23 2.38, Ge27 2.40", "Si12": "Si11 2.33, Ge24 2.43, Ge28 2.43"}, "loewdin_charges_e": {"Si11": 0.25, "Si12": -0.07, "mean of all atoms": 0.03}, "gap_eV": {"r²SCAN+rVV10": 0.64, "HSE06-D3(BJ)": 1.0}, "band_edges_from_the_vacuum_eV": {"r²SCAN+rVV10": {"highest_filled": -5.18, "lowest_empty": -4.54}, "HSE06-D3(BJ)": {"highest_filled": -5.29, "lowest_empty": -4.29}}, "dipole_e_Å": -0.2}, {"state": "the arriving gas", "is": "a molecule of SiH₄", "lengths_Å": {"Si145–H146": 1.48}, "stiff_vibrations_per_cm": [2237, 2242, 2243, 2244], "bonded_neighbours_Å": {"Si145": "H148 1.48, H147 1.48, H146 1.48, H149 1.48", "H146": "Si145 1.48"}, "loewdin_charges_e": {"Si145": 0.56, "H146": -0.08, "mean of all atoms": 0.05}, "homo_lumo_gap_eV": {"r²SCAN+rVV10": 8.81, "HSE06-D3(BJ)": 9.0}}, {"state": "the path's start", "is": "a minimum", "energy_eV": -0.34, "lengths_Å": {"Si145–Si12": 3.62, "H146–Si11": 1.82, "Si145–H146": 1.55}, "stiff_vibrations_per_cm": [1848, 2228, 2274, 2292], "bonded_neighbours_Å": {"Si11": "H146 1.82, Si12 2.40, Ge23 2.41, Ge27 2.42", "Si12": "Si11 2.40, Ge24 2.44, Ge28 2.44", "Si145": "H148 1.47, H147 1.47, H149 1.48, H146 1.55", "H146": "Si145 1.55, Si11 1.82"}, "loewdin_charges_e": {"Si11": 0.26, "Si12": -0.14, "Si145": 0.66, "H146": -0.09, "mean of all atoms": 0.03}, "gap_eV": {"r²SCAN+rVV10": 0.68, "HSE06-D3(BJ)": 1.04}, "dipole_e_Å": 0.16}, {"state": "the saddle", "is": "a saddle", "energy_eV": -0.12, "lengths_Å": {"Si145–Si12": 2.79, "H146–Si11": 1.61, "Si145–H146": 1.7}, "angles_deg": {"H146–Si145–Si12": 81, "Si145–H146–Si11": 117}, "imaginary_wavenumber_per_cm": 167, "stiff_vibrations_per_cm": [1685, 2126, 2202, 2247], "bonded_neighbours_Å": {"Si11": "H146 1.61, Si12 2.40, Si145 2.82, Ge23 2.42, Ge27 2.43", "Si12": "Si11 2.40, Si145 2.79, Ge24 2.42, Ge28 2.42", "Si145": "H148 1.48, H147 1.48, H149 1.50, H146 1.70, Si12 2.79, Si11 2.82", "H146": "Si11 1.61, Si145 1.70"}, "loewdin_charges_e": {"Si11": 0.24, "Si12": -0.12, "Si145": 0.63, "H146": -0.05, "mean of all atoms": 0.03}, "gap_eV": {"r²SCAN+rVV10": 0.72, "HSE06-D3(BJ)": 1.08}, "dipole_e_Å": -0.02}, {"state": "the path's end", "is": "a minimum", "energy_eV": -2.21, "lengths_Å": {"Si145–Si12": 2.33, "H146–Si11": 1.49, "Si145–H146": 3.94}, "stiff_vibrations_per_cm": [2152, 2193, 2207, 2214], "bonded_neighbours_Å": {"Si11": "H146 1.49, Si12 2.40, Ge23 2.42, Ge27 2.42", "Si12": "Si145 2.33, Si11 2.40, Ge28 2.40, Ge24 2.41", "Si145": "H149 1.49, H148 1.49, H147 1.49, Si12 2.33", "H146": "Si11 1.49"}, "loewdin_charges_e": {"Si11": 0.19, "Si12": 0.07, "Si145": 0.42, "H146": -0.04, "mean of all atoms": 0.03}, "gap_eV": {"r²SCAN+rVV10": 0.72, "HSE06-D3(BJ)": 1.08}, "dipole_e_Å": -0.13}]}, "structures": {"about": "Positions in Å of the reacting groups and the atoms that hold them, with the vacuum along +z. The slab is periodic in its plane, so two bonded atoms may be printed a cell apart. The minima and saddles are r²SCAN+rVV10's.", "the path's start": "Si11 8.91 7.96 14.92; Si12 11.22 7.97 15.57; Ge23 8.05 5.85 14.12; Ge24 11.81 6.10 14.11; Ge27 8.08 10.03 14.01; Ge28 11.75 9.78 14.02; Si145 8.53 8.02 17.99; H146 8.04 8.07 16.52; H147 9.25 6.74 18.16; H148 9.36 9.21 18.22; H149 7.26 8.05 18.75", "the saddle": "Si11 8.83 7.96 14.98; Si12 11.18 7.97 15.46; Ge23 8.05 5.84 14.11; Ge24 11.81 6.07 14.09; Ge27 8.08 10.05 14.01; Ge28 11.76 9.82 14.01; Si145 9.54 7.74 17.70; H146 8.35 8.04 16.51; H147 10.17 6.41 17.79; H148 10.24 8.93 18.24; H149 8.29 7.61 18.52", "the path's end": "Si11 8.67 7.96 15.24; Si12 11.07 7.95 15.26; Ge23 8.06 5.90 14.13; Ge24 11.81 6.00 14.05; Ge27 8.08 9.98 14.03; Ge28 11.76 9.86 13.97; Si145 12.07 8.03 17.37; H146 8.19 8.01 16.65; H147 13.53 8.20 17.21; H148 11.53 9.17 18.16; H149 11.82 6.76 18.10"}, "run_times": ["relaxations with the learned potential PET-MAD and D3(BJ) (144 atoms): 37 s on 8 vCPUs (AMD EPYC).", "r²SCAN+rVV10 relaxation in our DFT code, with the learned potential PET-MAD choosing the steps, 5 runs (144 to 149 atoms): 95 to 319 s each on 16 vCPUs (AMD EPYC, Intel Xeon).", "r²SCAN+rVV10 single point in our DFT code, with a search for lower electronic states, 8 runs (144 to 149 atoms): 328 to 650 s each on 16 vCPUs (AMD EPYC, Intel Xeon).", "search for the step's paths with the learned potential PET-MAD and D3(BJ), 2 runs (149 to 163 atoms): 1,977 to 2,047 s each on 16 vCPUs (AMD EPYC, Intel Xeon).", "r²SCAN+rVV10 relaxation of a molecule in our DFT code, with the learned potential PET-MAD choosing the steps (5 atoms): 19 s on 8 vCPUs (AMD EPYC).", "r²SCAN+rVV10 single point of a molecule in our DFT code, with a search for lower electronic states (5 atoms): 20 s on 8 vCPUs (AMD EPYC).", "r²SCAN+rVV10 search for saddles and their ends in our DFT code, with the learned potential PET-MAD choosing the steps (149 atoms): 1,174 s on 16 vCPUs (AMD EPYC).", "rev-vdW-DF2 single point of a molecule in our DFT code, with a search for lower electronic states (5 atoms): 10 s on 8 vCPUs (AMD EPYC).", "RPBE single point of a molecule in our DFT code, with a search for lower electronic states (5 atoms): 6 s on 8 vCPUs (AMD EPYC).", "HSE06-D3(BJ) single point of a molecule in our DFT code, with a search for lower electronic states (5 atoms): 15 s on 8 vCPUs (AMD EPYC).", "rev-vdW-DF2 single point in our DFT code, with a search for lower electronic states (144 atoms): 201 s on 16 vCPUs (AMD EPYC).", "RPBE single point in our DFT code, with a search for lower electronic states (144 atoms): 205 s on 16 vCPUs (AMD EPYC).", "HSE06-D3(BJ) single point in our DFT code, with a search for lower electronic states (144 atoms): 32 s on one H200.", "rev-vdW-DF2 single points on 3 structures in our DFT code, with a search for lower electronic states (149 atoms): 321 s on 16 vCPUs (AMD EPYC).", "RPBE single points on 3 structures in our DFT code, with a search for lower electronic states (149 atoms): 489 s on 16 vCPUs (AMD EPYC).", "HSE06-D3(BJ) single points on 3 structures in our DFT code, with a search for lower electronic states (149 atoms): 91 s on one H200.", "r²SCAN+rVV10 force constants by finite differences in our DFT code, 4 runs (144 to 149 atoms): 1,011 to 2,109 s each on 16 vCPUs (AMD EPYC).", "r²SCAN+rVV10 force constants by finite differences in our DFT code (5 atoms): 48 s on 8 vCPUs (AMD EPYC)."]}